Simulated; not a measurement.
{"series": "Knocking Ni off bare Ni(111), from atom 48", "what_changes": "the kick's angle from the normal, at one azimuth", "about": "These values are gathered from the members' own records, and the series may have further members that aren't given here. A pair of members is compared in the methods that have both. The methods disagree on it if two put it in opposite orders, each by more than any stated margin, and it's otherwise too close to tell if one is within that margin. Signs are counted likewise. A percentage is null where the mean size is within the margin. Agreement between methods doesn't show that they're right.", "quantities": [{"quantity": "the least kick that takes it off, in eV", "methods_and_checks": ["Molecular dynamics in r²SCAN in VASP, on few k-points, with each threshold found to within 3%. Where surfaces are compared, each has one site, chosen for its few bonds to the host, and beside a foreign atom if any is. It needn't be the easiest site. A group's atoms all get the same velocity, and the threshold for a recoil of just one of them could be quite different. A sample was searched again in other functionals. Three thresholds in r²SCAN were checked against electron-beam damage. A threshold's largest part is the energy to free an atom, which was checked by 24 elements' cohesive energies, without zero-point or spin–orbit terms. In r²SCAN those are a mean of 0.36 eV (6%) off, and the differences between elements 0.51 eV (25%), of which 94% have the right sign. The three thresholds meet the marks that were set beforehand, but those differences miss theirs, of 20%, so a comparison between elemental solids is rough."], "members": [{"member": "0°", "r²SCAN": 6.2}, {"member": "25°", "note": "After a weaker kick it comes back while moving fast sideways, and might then bounce off.", "r²SCAN": 7.23}, {"member": "50°", "note": "It probably has to squeeze past another atom. After a weaker kick it comes back while moving fast sideways, and might then bounce off. Its own record lists doubts.", "r²SCAN": 8.45}]}, {"quantity": "the frozen removal energy, in eV", "methods_and_checks": ["In VASP, on few k-points. The energy to take the kicked atoms far away with every atom frozen, theirs and the slab's, as single points on the r²SCAN structure. The slab and the free atoms are each neutral, and each the lowest that a few starting spins led to. The other methods start from r²SCAN's electronic states, and only rVV10 has long-range dispersion. Nothing relaxes, so it's more than a desorption energy. It can't be measured."], "members": [{"member": "0°", "r²SCAN": 5.91, "r²SCAN+rVV10": 6.18, "PBEsol": 6.76, "RPBE": 5.06}, {"member": "25°", "r²SCAN": 5.91, "r²SCAN+rVV10": 6.18, "PBEsol": 6.76, "RPBE": 5.06}, {"member": "50°", "note": "Its own record lists doubts.", "r²SCAN": 5.91, "r²SCAN+rVV10": 6.18, "PBEsol": 6.76, "RPBE": 5.06}], "agreement": {"margin": 0.1, "all methods": {"on_each_member's_sign": {"agree": 3, "disagree": 0}, "on_each_pair's_order": {"agree": 0, "disagree": 0, "too_close_to_tell": 3}}, "r²SCAN+rVV10 against r²SCAN": {"on_each_member's_sign": {"agree": 3, "disagree": 0}, "on_each_pair's_order": {"agree": 0, "disagree": 0, "too_close_to_tell": 3}, "mean_difference": 0.27, "mean_absolute_difference_as_percent_of_the_mean_size": 4.6, "mean_absolute_difference_in_changes_between_members_as_percent_of_their_mean_size": null}, "PBEsol against r²SCAN": {"on_each_member's_sign": {"agree": 3, "disagree": 0}, "on_each_pair's_order": {"agree": 0, "disagree": 0, "too_close_to_tell": 3}, "mean_difference": 0.85, "mean_absolute_difference_as_percent_of_the_mean_size": 14.4, "mean_absolute_difference_in_changes_between_members_as_percent_of_their_mean_size": null}, "RPBE against r²SCAN": {"on_each_member's_sign": {"agree": 3, "disagree": 0}, "on_each_pair's_order": {"agree": 0, "disagree": 0, "too_close_to_tell": 3}, "mean_difference": -0.85, "mean_absolute_difference_as_percent_of_the_mean_size": 14.4, "mean_absolute_difference_in_changes_between_members_as_percent_of_their_mean_size": null}}}]}